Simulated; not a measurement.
{"material": "monolayer ZrSe₂ on HfTe₂", "family": "contacts to monolayer semiconductors", "design": {"channel": "ZrSe2", "contact": "HfTe2", "face": null}, "system": "monolayer ZrSe₂ on HfTe₂", "channel": "ZrSe₂", "contact": "HfTe₂", "contact_structure": "1T", "contact_face": "(0001)", "method": "One unstrained sheet on a slab of the contact, relaxed in r²SCAN+rVV10 by our DFT code, with 0.1 eV of Gaussian smearing, from a structure that the learned potential PET-MAD had chosen and relaxed. The free sheet's HSE06 band edges, with spin–orbit shifts from r²SCAN in VASP, are placed by the electrostatic potential at the sheet's innermost atoms. The values are the cells' weighted mean.", "check_against_measurements": {"summary": "Against published spectra of 18 monolayers on clean conductors (such as those of Bruix et al.), hole barriers were 0.20 eV off (root mean square, and 0.64 at worst), and the change from one channel to another 0.13 eV off, while three monolayer transistors' electron barriers (Xing et al. and Liu et al.) were 0.16 to 0.63 eV under the calculated ones. The change from one contact to another is much less sure: in those spectra it was 0.23 eV off, no better than predicting no change (0.20), and in devices, mostly of thicker flakes that were calculated as one sheet, it was 0.34 eV off against 0.42, a gain that rests on one laboratory's series, with only 5 of 14 large calculated changes measured at half their size or more. One more measured contact gave no result, as its relaxation didn't settle. A later comparison, with one spectrum each of MoSSe, WSSe, PtTe₂, phosphorene, arsenene and PbI₂ (such as that of Sakano et al.), was worse: their hole barriers were 0.38 eV off (0.73 for phosphorene), and a change of channel 0.41 eV, against 0.73 for predicting none. Beyond those, only the dichalcogenides of Mo and W, PtSe₂, InSe and GaSe were compared. The other properties, the metallic compounds and most of the other contacts weren't.", "properties": {"electron barrier": {"bar": "missed, with an error of 0.23 eV in a change of contact in spectra, against 0.20 for predicting no change, though it met the bar in devices and, over all the spectra, for a change of channel", "least_change_taken_as_resolved": "0.45 eV"}, "hole barrier": {"bar": "missed, with an error of 0.23 eV in a change of contact in spectra, against 0.20 for predicting no change, though it met the bar in devices and, over all the spectra, for a change of channel", "least_change_taken_as_resolved": "0.45 eV"}}, "failed": {"a barrier's change between two contacts, against spectra": "an error in a change of 0.23 eV, against a bar of 0.40 and 0.20 for predicting no change, though it beat that against devices"}}, "limits": "This is an ideal, clean and static contact to an undoped sheet, unlike a metal that is evaporated straight onto one. The free sheet's edges are moved rigidly, which leaves out the contact's screening of the gap and the mixing of their states. Barriers read from transistors can be far lower. Only pure Fe, Co and Ni have spin, and no charge density wave is looked for, though a contact's free top layer can relax into one. The sheet can shift one thin slab's work function by up to about 0.3 eV.", "definitions": "The electron barrier is the sheet's conduction edge less the Fermi level, and the hole barrier the Fermi level less its valence edge. The spacing is between the two facing planes of atoms. The work of separation parts the two without letting either relax.", "free_sheet": {"structure": "1T", "lattice_A": [3.792, 3.792], "ionisation_energy_eV": 6.015, "electron_affinity_eV": 4.972}, "values": {"electron_barrier_eV": 0.241, "hole_barrier_eV": 0.801, "work_function_of_slab_underside_eV": 4.86, "vacuum_level_change_on_adding_sheet_eV": 0.344, "rigid_work_of_separation_J_per_m2": 0.245, "spacing_between_outer_planes_A": 3.505}, "cells": [{"contact_thickness": "2 layers", "contact_strains": [-0.0072, -0.0072], "area_A2": 161.91, "weight": 1, "values": {"electron_barrier_eV": 0.241, "hole_barrier_eV": 0.801, "work_function_of_slab_underside_eV": 4.86, "vacuum_level_change_on_adding_sheet_eV": 0.344, "rigid_work_of_separation_J_per_m2": 0.245, "spacing_between_outer_planes_A": 3.505}, "largest_force_eV_per_A": 0.01, "structure_from_learned_potential": {"cell_A": [[-3.792, 13.137, 0.0], [-9.481, -9.853, 0.0], [0.0, 0.0, 31.147]], "symbols": ["Zr", "Se", "Se", "Zr", "Se", "Se", "Zr", "Se", "Se", "Zr", "Se", "Se", "Zr", "Se", "Se", "Zr", "Se", "Se", "Zr", "Se", "Se", "Zr", "Se", "Se", "Zr", "Se", "Se", "Zr", "Se", "Se", "Zr", "Se", "Se", "Zr", "Se", "Se", "Zr", "Se", "Se", "Te", "Te", "Te", "Te", "Te", "Te", "Te", "Te", "Te", "Te", "Te", "Te", "Hf", "Hf", "Hf", "Hf", "Hf", "Hf", "Hf", "Hf", "Hf", "Hf", "Hf", "Hf", "Te", "Te", "Te", "Te", "Te", "Te", "Te", "Te", "Te", "Te", "Te", "Te", "Te", "Te", "Te", "Te", "Te", "Te", "Te", "Te", "Te", "Te", "Te", "Te", "Hf", "Hf", "Hf", "Hf", "Hf", "Hf", "Hf", "Hf", "Hf", "Hf", "Hf", "Hf", "Te", "Te", "Te", "Te", "Te", "Te", "Te", "Te", "Te", "Te", "Te", "Te"], "positions_A": [[-16.04, -0.557, 22.527], [-16.041, 1.632, 24.094], [-14.114, 0.548, 20.995], [-17.932, 2.72, 22.527], [-17.915, 4.914, 24.09], [-16.023, 3.816, 20.953], [-19.821, 6.003, 22.55], [-19.829, 8.21, 24.092], [-17.938, 7.103, 20.953], [-14.141, 2.732, 22.554], [-14.141, 4.936, 24.091], [-12.218, 3.811, 20.992], [-16.037, 6.007, 22.515], [-16.05, 8.19, 24.095], [-14.138, 7.121, 20.957], [-17.937, 9.292, 22.53], [-17.961, 11.476, 24.112], [-16.034, 10.416, 21.001], [-12.243, 6.009, 22.526], [-12.233, 8.197, 24.097], [-10.343, 7.103, 20.945], [-14.149, 9.286, 22.563], [-14.141, 11.47, 24.147], [-12.264, 10.402, 20.998], [-16.043, 12.579, 22.605], [-16.047, 14.788, 24.142], [-14.139, 13.671, 21.047], [-8.448, 6.006, 22.522], [-8.45, 8.201, 24.081], [-6.548, 7.113, 20.946], [-10.351, 9.287, 22.528], [-10.32, 11.469, 24.11], [-8.456, 10.39, 20.948], [-12.245, 12.569, 22.601], [-12.223, 14.78, 24.14], [-10.366, 13.658, 20.993], [-14.134, 15.862, 22.596], [-14.133, 18.086, 24.105], [-12.241, 16.935, 20.988], [0.003, -0.017, 17.475], [-1.861, 6.571, 17.471], [-2.829, 2.74, 17.495], [-3.785, -1.089, 17.493], [-4.726, -4.924, 17.513], [-4.717, 9.294, 17.478], [-5.668, 5.478, 17.495], [-6.632, 1.662, 17.472], [-7.565, -2.172, 17.476], [-8.517, -6.024, 17.495], [-9.482, 4.377, 17.481], [-10.416, 0.548, 17.438], [-2.205, 0.543, 15.732], [-4.083, 7.104, 15.726], [-5.034, 3.289, 15.732], [-5.985, -0.539, 15.725], [-6.929, -4.385, 15.743], [-6.94, 9.845, 15.744], [-7.885, 6.022, 15.746], [-8.834, 2.198, 15.706], [-9.768, -1.65, 15.704], [-10.721, -5.485, 15.732], [-11.687, 4.919, 15.729], [-12.635, 1.083, 15.706], [-5.375, 11.494, 13.96], [-3.456, 4.927, 13.96], [-4.41, 1.104, 13.959], [-5.356, -2.737, 13.97], [-10.097, 6.574, 13.973], [-6.31, 7.665, 13.972], [-7.249, 3.852, 13.96], [-8.194, 0.008, 13.945], [-9.138, -3.842, 13.958], [-10.103, -7.663, 13.961], [-11.055, 2.746, 13.948], [-11.997, -1.101, 13.946], [0.0, 0.0, 10.524], [-1.896, 6.568, 10.524], [-2.844, 2.737, 10.524], [-3.792, -1.095, 10.524], [-4.74, -4.926, 10.524], [-4.74, 9.305, 10.524], [-5.688, 5.474, 10.524], [-6.636, 1.642, 10.524], [-7.585, -2.19, 10.524], [-8.533, -6.021, 10.524], [-9.481, 4.379, 10.524], [-10.429, 0.547, 10.524], [-2.212, 0.547, 8.765], [-4.108, 7.116, 8.765], [-5.056, 3.284, 8.765], [-6.004, -0.547, 8.765], [-6.953, -4.379, 8.765], [-6.953, 9.853, 8.765], [-7.901, 6.021, 8.765], [-8.849, 2.19, 8.765], [-9.797, -1.642, 8.765], [-10.745, -5.474, 8.765], [-11.693, 4.926, 8.765], [-12.641, 1.095, 8.765], [-5.372, 11.495, 7.0], [-3.476, 4.926, 7.0], [-4.424, 1.095, 7.0], [-5.372, -2.737, 7.0], [-10.113, 6.568, 7.0], [-6.32, 7.663, 7.0], [-7.269, 3.832, 7.0], [-8.217, 0.0, 7.0], [-9.165, -3.832, 7.0], [-10.113, -7.663, 7.0], [-11.061, 2.737, 7.0], [-12.009, -1.095, 7.0]]}, "structure_after_dft": {"cell_A": [[-3.792, 13.137, 0.0], [-9.481, -9.853, 0.0], [0.0, 0.0, 31.147]], "symbols": ["Zr", "Se", "Se", "Zr", "Se", "Se", "Zr", "Se", "Se", "Zr", "Se", "Se", "Zr", "Se", "Se", "Zr", "Se", "Se", "Zr", "Se", "Se", "Zr", "Se", "Se", "Zr", "Se", "Se", "Zr", "Se", "Se", "Zr", "Se", "Se", "Zr", "Se", "Se", "Zr", "Se", "Se", "Te", "Te", "Te", "Te", "Te", "Te", "Te", "Te", "Te", "Te", "Te", "Te", "Hf", "Hf", "Hf", "Hf", "Hf", "Hf", "Hf", "Hf", "Hf", "Hf", "Hf", "Hf", "Te", "Te", "Te", "Te", "Te", "Te", "Te", "Te", "Te", "Te", "Te", "Te", "Te", "Te", "Te", "Te", "Te", "Te", "Te", "Te", "Te", "Te", "Te", "Te", "Hf", "Hf", "Hf", "Hf", "Hf", "Hf", "Hf", "Hf", "Hf", "Hf", "Hf", "Hf", "Te", "Te", "Te", "Te", "Te", "Te", "Te", "Te", "Te", "Te", "Te", "Te"], "positions_A": [[-16.036, -0.553, 22.472], [-16.038, 1.628, 24.054], [-14.117, 0.552, 20.943], [-17.928, 2.724, 22.488], [-17.919, 4.91, 24.057], [-16.026, 3.819, 20.917], [-19.819, 6.007, 22.505], [-19.829, 8.209, 24.05], [-17.935, 7.101, 20.915], [-14.135, 2.735, 22.506], [-14.135, 4.93, 24.056], [-12.218, 3.815, 20.942], [-16.033, 6.011, 22.485], [-16.048, 8.194, 24.059], [-14.142, 7.116, 20.918], [-17.934, 9.297, 22.485], [-17.958, 11.48, 24.066], [-16.038, 10.415, 20.95], [-12.239, 6.013, 22.482], [-12.234, 8.195, 24.054], [-10.345, 7.102, 20.895], [-14.145, 9.292, 22.512], [-14.143, 11.47, 24.1], [-12.264, 10.397, 20.946], [-16.038, 12.584, 22.546], [-16.042, 14.785, 24.095], [-14.135, 13.672, 20.993], [-8.444, 6.012, 22.466], [-8.448, 8.198, 24.035], [-6.548, 7.113, 20.896], [-10.347, 9.291, 22.474], [-10.326, 11.463, 24.067], [-8.456, 10.392, 20.9], [-12.241, 12.573, 22.546], [-12.224, 14.774, 24.095], [-10.361, 13.656, 20.947], [-14.13, 15.867, 22.539], [-14.127, 18.08, 24.06], [-12.236, 16.935, 20.936], [-0.008, -0.012, 17.417], [-1.873, 6.562, 17.414], [-2.837, 2.737, 17.429], [-3.786, -1.09, 17.435], [-4.733, -4.926, 17.455], [-4.728, 9.289, 17.422], [-5.678, 5.47, 17.437], [-6.635, 1.659, 17.416], [-7.568, -2.174, 17.422], [-8.528, -6.022, 17.436], [-9.492, 4.381, 17.427], [-10.425, 0.547, 17.394], [-2.213, 0.547, 15.666], [-4.098, 7.106, 15.668], [-5.047, 3.29, 15.666], [-5.994, -0.538, 15.668], [-6.941, -4.378, 15.686], [-6.95, 9.85, 15.686], [-7.896, 6.025, 15.688], [-8.846, 2.2, 15.658], [-9.782, -1.644, 15.656], [-10.733, -5.48, 15.665], [-11.696, 4.927, 15.671], [-12.643, 1.089, 15.656], [-5.379, 11.488, 13.911], [-3.466, 4.924, 13.906], [-4.419, 1.1, 13.906], [-5.363, -2.739, 13.921], [-10.105, 6.572, 13.923], [-6.32, 7.661, 13.923], [-7.263, 3.846, 13.913], [-8.204, 0.006, 13.904], [-9.146, -3.839, 13.911], [-10.109, -7.666, 13.906], [-11.063, 2.742, 13.905], [-12.004, -1.103, 13.904], [0.0, 0.0, 10.624], [-1.896, 6.568, 10.624], [-2.844, 2.737, 10.624], [-3.792, -1.095, 10.624], [-4.74, -4.926, 10.624], [-4.74, 9.305, 10.624], [-5.688, 5.474, 10.624], [-6.636, 1.642, 10.624], [-7.585, -2.19, 10.624], [-8.533, -6.021, 10.624], [-9.481, 4.379, 10.624], [-10.429, 0.547, 10.624], [-2.212, 0.547, 8.869], [-4.108, 7.116, 8.869], [-5.056, 3.284, 8.869], [-6.004, -0.547, 8.869], [-6.953, -4.379, 8.869], [-6.953, 9.853, 8.869], [-7.901, 6.021, 8.869], [-8.849, 2.19, 8.869], [-9.797, -1.642, 8.869], [-10.745, -5.474, 8.869], [-11.693, 4.926, 8.869], [-12.641, 1.095, 8.869], [-5.372, 11.495, 7.109], [-3.476, 4.926, 7.109], [-4.424, 1.095, 7.109], [-5.372, -2.737, 7.109], [-10.113, 6.568, 7.109], [-6.32, 7.663, 7.109], [-7.269, 3.832, 7.109], [-8.217, 0.0, 7.109], [-9.165, -3.832, 7.109], [-10.113, -7.663, 7.109], [-11.061, 2.737, 7.109], [-12.009, -1.095, 7.109]]}}], "notes_on_the_results": {"notes": ["in the slab's own method the sheet's conduction edge lies at +0.07 eV from the Fermi level, so with 0.1 eV of smearing electrons enter that band and hold the Fermi level there; the electron barrier uses HSE06's edge with its spin–orbit shift, which lies at +0.18 eV from that one"]}, "run_times": ["starting structure from the learned potential PET-MAD (111 atoms): 36 s on 16 vCPUs (Intel Xeon).", "r²SCAN+rVV10 relaxation in our DFT code (111 atoms): 1,295 s on 60 vCPUs (Intel Xeon).", "r²SCAN+rVV10 single point in our DFT code (111 atoms): 411 s on 60 vCPUs (AMD EPYC).", "r²SCAN+rVV10 single points on the whole and its two parts in our DFT code (111 atoms): 267 s on 60 vCPUs (AMD EPYC)."]}